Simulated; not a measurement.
{"formula": "ZnMo2O4", "space_group": "P1", "property": "electric field gradients and quadrupole couplings", "method": {"name": "r²SCAN+U (U = 2.7 eV on Mo)", "program": "dft", "known_error": "In our tests on 74 crystals, none a known magnet or with a U, 83 quadrupole couplings lay typically 10% from the measured ones, but small ones can be far off, and in four salts with nearly degenerate d orbitals Fe's Mössbauer splittings were mostly 1.6 to 3 times too large."}, "notes": ["The gradients are for atoms at rest. Vzz is the tensor's principal value of largest size. A coupling is the size of eQVzz/h, for the isotope's tabulated quadrupole moment Q (Stone, IAEA, INDC(NDS)-0833, 2021). A site's number counts its element's sites in the structure's order.", "The gradients are those of the magnetic state, whose order, uneven filling of the orbitals or slight distortion can give a site a gradient or an asymmetry that the structure's symmetry forbids. Where it makes a site's atoms differ, the largest is given. An NQR line leaves out the hyperfine field of that order, which would split it.", "The remaining notes are on the crystal's structure and ground state.", "The gap in r²SCAN+U may be too narrow, but a U on Mo or W can also open a gap in a crystal that is really a metal.", "r²SCAN+U can choose the wrong magnetic order, or give one to a crystal that really has none."], "caution": "Some of these results are doubtful; see the notes after them.", "structure": {"cell": {"a": 6.098, "b": 6.139, "c": 15.323, "alpha": 85.02, "beta": 85.47, "gamma": 61.2}, "sites": [["Zn", "1a", 0, 0, 0], ["Zn", "1a", 0.0247, 0.0154, 0.2524], ["Zn", "1a", 0.2829, 0.2733, 0.9512], ["Zn", "1a", 0.3182, 0.3089, 0.5879], ["Zn", "1a", 0.3496, 0.3372, 0.3372], ["Zn", "1a", 0.6365, 0.6255, 0.6709], ["Mo", "1a", 0.0504, 0.5112, 0.126], ["Mo", "1a", 0.1091, 0.6211, 0.7955], ["Mo", "1a", 0.1271, 0.1249, 0.7965], ["Mo", "1a", 0.3378, 0.8186, 0.4632], ["Mo", "1a", 0.5264, 0.0235, 0.1269], ["Mo", "1a", 0.5312, 0.5289, 0.1303], ["Mo", "1a", 0.5863, 0.5783, 0.9488], ["Mo", "1a", 0.6256, 0.1046, 0.7973], ["Mo", "1a", 0.6986, 0.6783, 0.2946], ["Mo", "1a", 0.8297, 0.3207, 0.4617], ["Mo", "1a", 0.8336, 0.828, 0.4603], ["Mo", "1a", 0.9855, 0.969, 0.6293], ["O", "1a", 0.0165, 0.0045, 0.3827], ["O", "1a", 0.1429, 0.6636, 0.5452], ["O", "1a", 0.1533, 0.1386, 0.5397], ["O", "1a", 0.1871, 0.1774, 0.0598], ["O", "1a", 0.2448, 0.671, 0.037], ["O", "1a", 0.285, 0.8062, 0.7174], ["O", "1a", 0.3048, 0.3028, 0.7171], ["O", "1a", 0.3667, 0.3372, 0.2068], ["O", "1a", 0.3839, 0.8308, 0.2138], ["O", "1a", 0.4334, 0.4271, 0.8702], ["O", "1a", 0.4353, 0.9447, 0.8832], ["O", "1a", 0.5169, 0.5129, 0.3795], ["O", "1a", 0.5209, 0.9833, 0.3781], ["O", "1a", 0.6635, 0.6388, 0.5398], ["O", "1a", 0.669, 0.2385, 0.0394], ["O", "1a", 0.6732, 0.1302, 0.5451], ["O", "1a", 0.7193, 0.7012, 0.0522], ["O", "1a", 0.8004, 0.8049, 0.7126], ["O", "1a", 0.8113, 0.2712, 0.7142], ["O", "1a", 0.8473, 0.3733, 0.2117], ["O", "1a", 0.8662, 0.8442, 0.1999], ["O", "1a", 0.9507, 0.4314, 0.8821], ["O", "1a", 0.9544, 0.9426, 0.8735], ["O", "1a", 0.9993, 0.51, 0.3824]], "relaxed_in": "r²SCAN+U (U = 2.7 eV on Mo)", "starting_structure": "a calculated one from the Materials Project"}, "values": {"sites": {"Zn1": {"Vzz_1e21_V_per_m2": 10.2, "asymmetry": 0.85, "Vzz_axis": "at 71° to its shortest bond (to O)", "isotope": "67Zn", "quadrupole_coupling_size_MHz": 30.2, "highest_NQR_line_MHz": 8.19}, "Zn2": {"Vzz_1e21_V_per_m2": 2.52, "asymmetry": 0.38, "Vzz_axis": "at 54° to its shortest bond (to O)", "isotope": "67Zn", "quadrupole_coupling_size_MHz": 7.42, "highest_NQR_line_MHz": 2.17}, "Zn3": {"Vzz_1e21_V_per_m2": -10.9, "asymmetry": 0.02, "Vzz_axis": "towards a neighbouring O", "isotope": "67Zn", "quadrupole_coupling_size_MHz": 32.1, "highest_NQR_line_MHz": 9.62}, "Zn4": {"Vzz_1e21_V_per_m2": 1.81, "asymmetry": 0.52, "Vzz_axis": "at 51° to its shortest bond (to O)", "isotope": "67Zn", "quadrupole_coupling_size_MHz": 5.33, "highest_NQR_line_MHz": 1.53}, "Zn5": {"Vzz_1e21_V_per_m2": -1.46, "asymmetry": 0.64, "Vzz_axis": "at 41° to its shortest bond (to O)", "isotope": "67Zn", "quadrupole_coupling_size_MHz": 4.31, "highest_NQR_line_MHz": 1.21}, "Zn6": {"Vzz_1e21_V_per_m2": -1.23, "asymmetry": 0.63, "Vzz_axis": "at 62° to its shortest bond (to O)", "isotope": "67Zn", "quadrupole_coupling_size_MHz": 3.63, "highest_NQR_line_MHz": 1.02}, "Mo1": {"Vzz_1e21_V_per_m2": 2.38, "asymmetry": 0.27, "isotope": "95Mo", "quadrupole_coupling_size_MHz": 1.26, "highest_NQR_line_MHz": 0.374}, "Mo2": {"Vzz_1e21_V_per_m2": -2.08, "asymmetry": 0.49, "isotope": "95Mo", "quadrupole_coupling_size_MHz": 1.11, "highest_NQR_line_MHz": 0.319}, "Mo3": {"Vzz_1e21_V_per_m2": -3.32, "asymmetry": 0.23, "isotope": "95Mo", "quadrupole_coupling_size_MHz": 1.76, "highest_NQR_line_MHz": 0.524}, "Mo4": {"Vzz_1e21_V_per_m2": 1.4, "asymmetry": 0.54, "isotope": "95Mo", "quadrupole_coupling_size_MHz": 0.746, "highest_NQR_line_MHz": 0.213}, "Mo5": {"Vzz_1e21_V_per_m2": 2.09, "asymmetry": 0.07, "isotope": "95Mo", "quadrupole_coupling_size_MHz": 1.11, "highest_NQR_line_MHz": 0.334}, "Mo6": {"Vzz_1e21_V_per_m2": 2.01, "asymmetry": 0.43, "isotope": "95Mo", "quadrupole_coupling_size_MHz": 1.07, "highest_NQR_line_MHz": 0.31}, "Mo7": {"Vzz_1e21_V_per_m2": -5.17, "asymmetry": 0.56, "isotope": "95Mo", "quadrupole_coupling_size_MHz": 2.75, "highest_NQR_line_MHz": 0.783}, "Mo8": {"Vzz_1e21_V_per_m2": -2.18, "asymmetry": 0.82, "isotope": "95Mo", "quadrupole_coupling_size_MHz": 1.16, "highest_NQR_line_MHz": 0.316}, "Mo9": {"Vzz_1e21_V_per_m2": 1.57, "asymmetry": 0.19, "isotope": "95Mo", "quadrupole_coupling_size_MHz": 0.838, "highest_NQR_line_MHz": 0.25}, "Mo10": {"Vzz_1e21_V_per_m2": -0.67, "asymmetry": 0.54, "isotope": "95Mo", "quadrupole_coupling_size_MHz": 0.358, "highest_NQR_line_MHz": 0.102}, "Mo11": {"Vzz_1e21_V_per_m2": 1.36, "asymmetry": 0.55, "isotope": "95Mo", "quadrupole_coupling_size_MHz": 0.723, "highest_NQR_line_MHz": 0.206}, "Mo12": {"Vzz_1e21_V_per_m2": 0.89, "asymmetry": 0.39, "isotope": "95Mo", "quadrupole_coupling_size_MHz": 0.472, "highest_NQR_line_MHz": 0.138}, "O1": {"Vzz_1e21_V_per_m2": 3.29, "asymmetry": 0.03, "isotope": "17O", "quadrupole_coupling_size_MHz": 2.04, "highest_NQR_line_MHz": 0.611}, "O2": {"Vzz_1e21_V_per_m2": 2.99, "asymmetry": 0.13, "isotope": "17O", "quadrupole_coupling_size_MHz": 1.85, "highest_NQR_line_MHz": 0.554}, "O3": {"Vzz_1e21_V_per_m2": 2.84, "asymmetry": 0.06, "isotope": "17O", "quadrupole_coupling_size_MHz": 1.76, "highest_NQR_line_MHz": 0.527}, "O4": {"Vzz_1e21_V_per_m2": 1.97, "asymmetry": 0.54, "isotope": "17O", "quadrupole_coupling_size_MHz": 1.22, "highest_NQR_line_MHz": 0.348}, "O5": {"Vzz_1e21_V_per_m2": -5.08, "asymmetry": 0.15, "isotope": "17O", "quadrupole_coupling_size_MHz": 3.14, "highest_NQR_line_MHz": 0.939}, "O6": {"Vzz_1e21_V_per_m2": 2.89, "asymmetry": 0.09, "isotope": "17O", "quadrupole_coupling_size_MHz": 1.79, "highest_NQR_line_MHz": 0.536}, "O7": {"Vzz_1e21_V_per_m2": 3.15, "asymmetry": 0.48, "isotope": "17O", "quadrupole_coupling_size_MHz": 1.95, "highest_NQR_line_MHz": 0.561}, "O8": {"Vzz_1e21_V_per_m2": 3.06, "asymmetry": 0.08, "isotope": "17O", "quadrupole_coupling_size_MHz": 1.89, "highest_NQR_line_MHz": 0.567}, "O9": {"Vzz_1e21_V_per_m2": 2.7, "asymmetry": 0.32, "isotope": "17O", "quadrupole_coupling_size_MHz": 1.67, "highest_NQR_line_MHz": 0.491}, "O10": {"Vzz_1e21_V_per_m2": 2.14, "asymmetry": 0.15, "isotope": "17O", "quadrupole_coupling_size_MHz": 1.32, "highest_NQR_line_MHz": 0.395}, "O11": {"Vzz_1e21_V_per_m2": 4.07, "asymmetry": 0.44, "isotope": "17O", "quadrupole_coupling_size_MHz": 2.52, "highest_NQR_line_MHz": 0.729}, "O12": {"Vzz_1e21_V_per_m2": 2.96, "asymmetry": 0.05, "isotope": "17O", "quadrupole_coupling_size_MHz": 1.83, "highest_NQR_line_MHz": 0.548}, "O13": {"Vzz_1e21_V_per_m2": 2.95, "asymmetry": 0.11, "isotope": "17O", "quadrupole_coupling_size_MHz": 1.83, "highest_NQR_line_MHz": 0.547}, "O14": {"Vzz_1e21_V_per_m2": 3.09, "asymmetry": 0.14, "isotope": "17O", "quadrupole_coupling_size_MHz": 1.91, "highest_NQR_line_MHz": 0.571}, "O15": {"Vzz_1e21_V_per_m2": -5.23, "asymmetry": 0.22, "isotope": "17O", "quadrupole_coupling_size_MHz": 3.23, "highest_NQR_line_MHz": 0.962}, "O16": {"Vzz_1e21_V_per_m2": 3.0, "asymmetry": 0.06, "isotope": "17O", "quadrupole_coupling_size_MHz": 1.86, "highest_NQR_line_MHz": 0.557}, "O17": {"Vzz_1e21_V_per_m2": 2.19, "asymmetry": 0.44, "isotope": "17O", "quadrupole_coupling_size_MHz": 1.36, "highest_NQR_line_MHz": 0.393}, "O18": {"Vzz_1e21_V_per_m2": 2.86, "asymmetry": 0.06, "isotope": "17O", "quadrupole_coupling_size_MHz": 1.77, "highest_NQR_line_MHz": 0.53}, "O19": {"Vzz_1e21_V_per_m2": 2.88, "asymmetry": 0.1, "isotope": "17O", "quadrupole_coupling_size_MHz": 1.78, "highest_NQR_line_MHz": 0.533}, "O20": {"Vzz_1e21_V_per_m2": 2.62, "asymmetry": 0.36, "isotope": "17O", "quadrupole_coupling_size_MHz": 1.62, "highest_NQR_line_MHz": 0.475}, "O21": {"Vzz_1e21_V_per_m2": 2.62, "asymmetry": 0.11, "isotope": "17O", "quadrupole_coupling_size_MHz": 1.62, "highest_NQR_line_MHz": 0.486}, "O22": {"Vzz_1e21_V_per_m2": 3.73, "asymmetry": 0.4, "isotope": "17O", "quadrupole_coupling_size_MHz": 2.31, "highest_NQR_line_MHz": 0.672}, "O23": {"Vzz_1e21_V_per_m2": 3.28, "asymmetry": 0.13, "isotope": "17O", "quadrupole_coupling_size_MHz": 2.03, "highest_NQR_line_MHz": 0.608}, "O24": {"Vzz_1e21_V_per_m2": 3.0, "asymmetry": 0.13, "isotope": "17O", "quadrupole_coupling_size_MHz": 1.86, "highest_NQR_line_MHz": 0.555}}}, "ground_state": {"method": "r²SCAN+U", "program": "dft", "energy_above_hull_meV_per_atom": 36, "magnetic_order": "antiferromagnetic"}, "notes_on_the_results": {"notes": ["Where the asymmetry is near 1, Vzz's sign and axis say little.", "The remaining notes are on the crystal's structure and ground state.", "The crystal's relaxation began in space group Cm with 42 atoms in the primitive cell, and didn't keep that symmetry.", "The crystal lies 36 meV per atom above another structure of this formula, one from the Materials Project in space group Fd-3m.", "A U works against bonds between atoms of Mo or W, and favours moments in their place: in our tests with r²SCAN, it removed the pairs of MoO₂'s measured structure, and took the real La₂Mo₂O₇ from 9 to 67 meV per atom above the hull. This crystal has such bonds, so its energy above the hull is probably too high. Here such atoms have moments and lie near enough to bond, so those moments, the structure and any gap may be false."]}, "run_times": {"this_property": ["r²SCAN+U single point with electric field gradients (84 atoms, 36 k-points, spin-polarised): 14 min on 16 vCPUs (AMD EPYC)."]}}